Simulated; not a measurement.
{"formula": "SrCu3Ti4O12", "space_group": "Im-3", "property": "lattice thermal conductivity", "of": {"temperature_K": 600}, "method": {"name": "the phonons' Boltzmann equation with three-phonon, four-phonon and isotope scattering but none by spins, and wave-like tunnelling between branches, on forces from r²SCAN", "program": "The DFT code, phono3py 4.13 and FourPhonon 1.3, with our own scripts for the force constants", "known_error": "In our tests near 300 K, some in PBEsol, crystals that were too anharmonic for this method or had imaginary modes came out at 0.3 to 4 times the measured value."}, "notes": ["The crystal is taken as perfectly ordered, and any mixing of its elements on one kind of site, as in a solid solution, would usually lower the conductivity, and greatly if their masses differ widely.", "The forces are those of the antiferromagnetic state that was calculated, at 0 K. Heat that the spins carry is left out, and so is their scattering of phonons. That scattering would lower the lattice's part, above all where the spins are disordered. In our test at 300 K, MnF₂, MnO and MnTe, and NiO and Fe₂O₃ with a U, came out at 0.7 to 1.4 times their measured conductivities, but Cr₂O₃ at 3.4 times.", "Wavevectors q are in the reciprocal axes of the conventional cell.", "The remaining notes are on the crystal's structure and ground state.", "r²SCAN can choose the wrong magnetic order, or give one to a crystal that really has none."], "caution": "Some of these results are doubtful; see the notes after them.", "values": {"conductivity_W_per_m_K": null}, "structure": {"cell": {"a": 7.425}, "sites": [["Sr", "2a", 0, 0, 0], ["Cu", "6b", 0, 0.5, 0.5], ["Ti", "8c", 0.25, 0.25, 0.25], ["O", "24g", 0, 0.1798, 0.3053]], "relaxed_in": "r²SCAN", "starting_structure": "a calculated one from the Materials Project"}, "ground_state": {"method": "r²SCAN", "program": "dft", "energy_above_hull_meV_per_atom": 20, "magnetic_order": "antiferromagnetic"}, "notes_on_the_results": {"notes": ["The conductivity isn't settled, since at 600 K the calculated widths of its phonons are on average 10.2% of their frequencies, and we trust this perturbation theory only up to 8%. The fitted force constants give no imaginary phonon.", "The solution itself came to 3.02 W/(m K), as a mean over directions. That and the figures below may be far off, and count as no values. In our tests, crystals that were too anharmonic mostly came out at 0.4 to 0.9 times their measured conductivities, but CuI at 4 times. The force constants were fitted to the forces in 26 randomly displaced supercells, with Born charges found by perturbation theory with PBEsol+U, on the crystal as relaxed in that, with a U of 7 eV on Cu.", "The heat capacity is 3.78 MJ/(m³ K). In displacements as large as classical thermal motion's, the cubic forces are 21% of the harmonic ones. The strongest bonds set that figure, which says little of a loosely held atom. Over all the modes, most of which carry little heat, the phonons' widths are on average 10.2% of their frequencies. Four-phonon collisions make 21% of the scattering of those that carry the heat.", "Half of the heat is carried by phonons below 116 cm⁻¹, and nine tenths below 301, in a spectrum that reaches 741. Half is carried by free paths of over 1.8 nm, in modes that hold 2.1% of the heat capacity. Half is carried by phonons that are faster than 3.9 km/s, and half by those that live longer than 0.79 ps. These medians follow whichever modes still carry the heat, so more scattering can raise them.", "By frequency, in steps of 50 cm⁻¹ from zero, the shares of the heat are 9, 35, 15, 10, 14, 8, 3 and 3%, with 4% above 400. By branch, counted from the lowest at each wavevector, the first 6 carry 17, 16, 19, 3, 1 and 1%, and the other 54 together 44%.", "These are the 8 modes with the largest shares of the heat on this mesh of 343 wavevectors, each with its number of equivalent wavevectors, its frequency, speed and lifetime, and their joint share: branch 3 at q = (1/7, 1/7, 0), ×12, 75 cm⁻¹, 7.9 km/s, 3.2 ps, 16.1%; branch 1 at q = (1/7, 1/7, 0), ×12, 40 cm⁻¹, 4.2 km/s, 4.1 ps, 5.8%; branch 1 at q = (2/7, 1/7, 1/7), ×24, 70 cm⁻¹, 4.1 km/s, 2.0 ps, 4.0%; branch 2 at q = (2/7, 1/7, 1/7), ×24, 72 cm⁻¹, 3.9 km/s, 2.0 ps, 3.7%; branch 2 at q = (1/7, 1/7, 0), ×12, 45 cm⁻¹, 4.7 km/s, 1.6 ps, 3.0%; branch 2 at q = (2/7, 0, 0), ×6, 55 cm⁻¹, 3.9 km/s, 4.5 ps, 2.3%; branch 1 at q = (2/7, 0, 0), ×6, 55 cm⁻¹, 3.9 km/s, 3.6 ps, 1.8%; branch 2 at q = (3/7, 1/7, 2/7), ×24, 102 cm⁻¹, 3.1 km/s, 1.2 ps, 1.1%. The modes nearest Γ also stand for the longer waves that the mesh misses, so their shares, and those of the lowest frequencies, depend on the mesh. The four-phonon rates are sampled at random, so the lifetime and share of a mode that is scattered mostly that way can be far off.", "It would be 19% higher without four-phonon scattering, 4% higher with one isotope of each element, and 1% lower by relaxation times, which treat every collision as resisting the flow. Tunnelling between modes gives 47% of it, or 1.4 W/(m K), which is left out of the shares of the heat above. Our own correction for the longest sound waves, which phono3py's mesh samples poorly, gives 7% of the conductivity. In grains of 100 nm, whose walls scatter every phonon, it is 2.89 W/(m K), or 96% as much. That includes 1.4 W/(m K) of tunnelling, which was calculated again with the walls' scattering added to the modes' widths. Of the heat in those grains, tunnelling aside, half is carried below 122 cm⁻¹ and nine tenths below 309, and the lowest three branches carry 48%. Tunnelling isn't calculated again for the mean values without four-phonon scattering and with one isotope of each element, but is held at 1.4 W/(m K).", "By the fitted force constants, the lowest optical mode at Γ is 76 cm⁻¹, with 100% of its kinetic energy on Ti; and the lowest mode of the waves that double the cell, at H, is 81 cm⁻¹, with 100% of its kinetic energy on Ti. A mode can be low because its atoms are heavy, so these shares needn't show which atom is held most loosely.", "At 600 K its phonons are strongly damped. Heat then also shifts their frequencies, which is left out, and can change the value by a third or more.", "A separate calculation of its harmonic spectrum, by frozen waves, found no imaginary mode at its own wavevectors.", "The remaining notes are on the crystal's structure and ground state.", "Without a U, the gap in r²SCAN of a compound with moments on an open d shell can be several times too narrow."]}, "run_times": {"this_property": ["Drawing of randomly displaced supercells: 2 s on 4 vCPUs (AMD EPYC).", "r²SCAN single point, 30 runs (spin-polarised): from 75 s (160 atoms, 4 k-points) to 9.0 min (200 atoms, 12 k-points) on 16 vCPUs, summing to 90 min.", "PBEsol+U single point, 2 runs (40 atoms, 3×3×3 k-mesh, spin-polarised): 17 to 22 s each on 4 vCPUs (Intel Xeon).", "PBEsol+U single point (40 atoms, 5×5×5 k-mesh, spin-polarised): 12 s on 16 vCPUs (AMD EPYC).", "PBEsol+U search for the lowest filling of the orbitals (40 atoms, 2×2×2 k-mesh, spin-polarised, light settings): 46 s on 4 vCPUs (Intel Xeon).", "PBEsol+U relaxation (40 atoms, 3×3×3 k-mesh, spin-polarised, 5 steps): 11 s on 16 vCPUs (AMD EPYC).", "PBEsol+U single point with band energies, 2 runs (40 atoms, 5×5×5 k-mesh, spin-polarised): 20 s (bands at 17 k-points) and 30 s (bands at 10 k-points) on 16 vCPUs (Intel Xeon).", "PBEsol+U DFPT permittivity and Born charges with their ground state (40 atoms, 54 k-points, further k-points of its own for the field's response, spin-polarised): 1.9 min on 16 vCPUs (Intel Xeon).", "phono3py and FourPhonon, phonon Boltzmann transport with three-phonon scattering and randomly sampled four-phonon processes, after a fit of force constants to given forces (20 atoms, 343 three-phonon q-points): 2.0 min on 16 vCPUs (AMD EPYC).", "Together these used 25 vCPU-hours."]}}